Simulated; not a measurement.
{"formula": "Mg2Pt5B", "space_group": "I4mm", "property": "plasma frequency and Fermi velocity", "method": {"name": "r²SCAN", "program": "The DFT code and BoltzTraP2 26.3.1", "known_error": "In our tests on 28 metals, its plasma frequencies missed the measured ones by 13% in the median and were mostly too high, most of all in the magnets Fe and FeSn, at 1.7 and 2.6 times the measured."}, "notes": ["BoltzTraP2 interpolated the bands from 153 irreducible k-points. The sums over the Fermi surface are at 300 K, without spin–orbit coupling. The plasma frequency is Drude's, unscreened. All electrons are taken to have one mean free path λ, which isn't calculated. Correlations that make electrons heavier are left out."], "values": {"plasma_frequency_eV": 4.16, "rms_fermi_velocity_1e5_m_per_s": 5.35, "resistivity_times_mean_free_path_1e-16_ohm_m2": 16.6, "lowest_plasma_frequency_eV": 3.86, "highest_plasma_frequency_eV": 4.3, "resistivity_times_mean_free_path_along_best_axis_1e-16_ohm_m2": 15.7, "resistivity_times_mean_free_path_along_worst_axis_1e-16_ohm_m2": 18.8}, "structure": {"cell": {"a": 5.604, "c": 8.042}, "sites": [["Mg", "4b", 0, 0.5, 0], ["Pt", "2a", 0, 0, 0.0081], ["Pt", "8c", 0.242, 0.242, 0.2506], ["B", "2a", 0, 0, 0.7439]], "relaxed_in": "r²SCAN", "starting_structure": "a calculated one from the Alexandria database"}, "ground_state": {"method": "r²SCAN", "program": "dft", "energy_above_hull_meV_per_atom": 34, "magnetic_order": "none"}, "notes_on_the_results": {"notes": ["The plasma frequency is 4.30 eV in the ab plane and 3.86 along c, with a root mean square of 4.16. On their own k-mesh, these sums have 0.37 states per eV and atom at the Fermi level.", "The resistivity times λ is 15.7 × 10⁻¹⁶ Ω m² in the ab plane and 18.8 along c, with a harmonic mean of 16.6."]}, "run_times": {"this_property": ["r²SCAN single point with band energies, 2 runs (8 atoms, 7×7×7 k-mesh): 19 s (bands at 66 k-points) and 29 s (bands at 153 k-points) on 4 vCPUs (AMD EPYC).", "r²SCAN single point with band energies (8 atoms, 7×7×7 k-mesh, bands at 320 k-points): 10 s on 16 vCPUs (AMD EPYC).", "BoltzTraP2, band interpolation and Boltzmann transport, 2 runs (8 atoms, 6 bands): 7 s (66 irreducible k-points) and 7 s (153 irreducible k-points) on 4 vCPUs (AMD EPYC).", "Together these used 6.8 vCPU-minutes."]}}